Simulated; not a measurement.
{"formula": "HgCd2O3", "space_group": "Imm2", "property": "Seebeck coefficient against doping and temperature", "of": {"carriers": "holes"}, "method": {"name": "Boltzmann equation at a constant relaxation time, on HSE06's bands with spin–orbit coupling", "program": "The DFT code and BoltzTraP2 26.3.1", "known_error": "In our tests on five undoped semimetals at 300 K, it had the wrong sign in two, and missed the measured coefficients by 8 to 79 μV/K, while it gave another, Fe₂VAl, a false gap of about 1 eV. In later tests with the DFT code on ScAs and WSi₂, whose bands overlap by over 1 eV, it had the right signs, and missed their small coefficients by up to 7 μV/K. In our tests on 16 doped crystals with gaps under 1 eV in r²SCAN, it missed 66 measured coefficients by 20 μV/K in the median, and nine in ten by under 70. Our tests had bands that were fitted to HSE06's levels at fewer k-points."}, "notes": ["The undoped values hang on the gap, and the coefficient above all on the assumption that electrons and holes have the same relaxation time. At 300 K they hold only for a perfect crystal, since a real one's defects can outnumber so few carriers.", "Each mass is that of one parabolic band with as many holes and the same conductivity or Seebeck coefficient. Those are of the holes alone, and count the undoped crystal's own among them.", "The values without an axis are for grains of all orientations side by side.", "While one sign of carrier conducts, the coefficient depends on how the relaxation time changes with energy, and not on its length. The second set of values has scattering in proportion to the density of states, which in doped crystals missed measurements by more, nearly always falling short, and sometimes had the wrong sign.", "Doping only moves the Fermi level in the static crystal's bands, which is crude at 10²¹ per cm³. Phonon drag and polarons are left out, and whether the crystal can be so doped or so heated isn't calculated.", "The remaining notes are on the crystal's structure and ground state.", "The ground state's two gaps alone don't show whether spin–orbit coupling has inverted the bands."], "caution": "Some of these results are doubtful; see the notes after them.", "values": {"net_doping_per_cm3": [1e+18, 1e+19, 1e+20, 1e+21], "seebeck_coefficient_microvolt_per_K": {"300 K": [582, 410, 237, 102], "600 K": [-168, 291, 343, 168], "900 K": [-129, -61, 338, 211]}, "seebeck_coefficient_with_scattering_by_density_of_states_microvolt_per_K": {"300 K": [-164, 220, 107, 62], "600 K": [-197, -307, -52, 108], "900 K": [-116, -149, -255, 64]}, "seebeck_coefficient_by_axis_microvolt_per_K": {"a": {"300 K": [579, 403, 233, 103], "600 K": [-151, 318, 342, 170], "900 K": [-117, -37, 347, 212]}, "b": {"300 K": [572, 404, 236, 101], "600 K": [-183, 257, 341, 167], "900 K": [-139, -83, 328, 212]}, "c": {"300 K": [596, 424, 245, 102], "600 K": [-169, 291, 345, 168], "900 K": [-131, -64, 335, 207]}}, "conductivity_over_relaxation_time_1e18_per_ohm_m_s": {"300 K": [0.017, 0.16, 1.5, 16], "600 K": [0.28, 0.22, 1.6, 16], "900 K": [1.3, 0.99, 1.7, 15]}, "conductivity_over_relaxation_time_by_axis_1e18_per_ohm_m_s": {"a": {"300 K": [0.02, 0.2, 1.8, 18], "600 K": [0.29, 0.24, 1.8, 18], "900 K": [1.4, 1.0, 1.9, 18]}, "b": {"300 K": [0.015, 0.14, 1.3, 14], "600 K": [0.28, 0.2, 1.3, 13], "900 K": [1.3, 0.97, 1.5, 13]}, "c": {"300 K": [0.015, 0.15, 1.5, 15], "600 K": [0.28, 0.21, 1.5, 15], "900 K": [1.3, 0.97, 1.6, 15]}}, "undoped_seebeck_coefficient_microvolt_per_K": {"300 K": -399, "600 K": -191, "900 K": -133}, "undoped_seebeck_coefficient_with_scattering_by_density_of_states_microvolt_per_K": {"300 K": -401, "600 K": -174, "900 K": -112}, "undoped_seebeck_coefficient_by_axis_microvolt_per_K": {"a": {"300 K": -386, "600 K": -181, "900 K": -122}, "b": {"300 K": -408, "600 K": -200, "900 K": -142}, "c": {"300 K": -404, "600 K": -193, "900 K": -135}}, "undoped_conductivity_over_relaxation_time_1e18_per_ohm_m_s": {"300 K": 0.0096, "600 K": 0.36, "900 K": 1.4}, "undoped_conductivity_over_relaxation_time_by_axis_1e18_per_ohm_m_s": {"a": {"300 K": 0.0098, "600 K": 0.37, "900 K": 1.4}, "b": {"300 K": 0.0097, "600 K": 0.36, "900 K": 1.4}, "c": {"300 K": 0.0092, "600 K": 0.35, "900 K": 1.4}}, "undoped_carriers_of_each_sign_per_cm3": {"300 K": 2.9e+16, "600 K": 1.4e+18, "900 K": 6.9e+18}, "fermi_level_below_the_valence_band_top_eV": {"300 K": [-0.09, -0.03, 0.03, 0.15], "600 K": [-0.24, -0.15, -0.03, 0.12], "900 K": [-0.32, -0.28, -0.12, 0.09]}, "conductivity_mass_in_electron_masses": {"300 K": [1.7, 1.7, 1.8, 1.8], "600 K": [1.8, 1.8, 1.8, 1.8], "900 K": [1.8, 1.8, 1.8, 1.9]}, "seebeck_mass_in_electron_masses": {"300 K": [2.4, 2.4, 2.8, 3.7], "600 K": [3.3, 3.3, 3.4, 3.6], "900 K": [3.5, 3.5, 3.5, 3.5]}, "highest_power_factor_over_relaxation_time_1e10_W_per_m_K2_s": {"300 K": 16, "600 K": 44, "900 K": 67}, "doping_at_that_power_factor_per_cm3": {"300 K": 1e+21, "600 K": 1e+21, "900 K": 1e+21}, "seebeck_coefficient_at_that_power_factor_microvolt_per_K": {"300 K": 102, "600 K": 168, "900 K": 211}, "gap_of_these_bands_eV": 0.26}, "structure": {"cell": {"a": 3.616, "b": 10.871, "c": 5.12}, "sites": [["Hg", "2a", 0, 0, 0], ["Cd", "4d", 0, 0.3329, 0.0072], ["O", "2b", 0, 0.5, 0.7689], ["O", "4d", 0, 0.1714, 0.7496]], "relaxed_in": "r²SCAN", "starting_structure": "a calculated one from the Alexandria database"}, "ground_state": {"method": "r²SCAN", "program": "dft", "energy_above_hull_meV_per_atom": 136, "magnetic_order": "none"}, "notes_on_the_results": {"notes": ["HSE06's levels were calculated at every k-point. A rough fit to them, from r²SCAN's bands, served only to choose the first of those k-points.", "The bands have a gap of 0.26 eV, against a gap of 0.07 eV in r²SCAN with spin–orbit coupling.", "Within 0.3 eV of their top, the valence bands have maxima at Γ (one valley), at Γ (one valley, 0.08 eV lower) and at Γ (one valley, 0.11 eV lower).", "The sums count the calculated bands' states within 1.2 eV of the band edges, with BoltzTraP2's limit on the Fermi function's argument (fd._FD_XMAX) set to 60. For the second set, our script finds the mean squared velocity at each energy in bins of 0.005 meV, on up to eight randomly shifted k-meshes.", "BoltzTraP2 interpolated the bands from 240 k-points that symmetry leaves distinct, and misses further points near the edges by about 1 meV. As a check, the sums were repeated with those further points in the interpolation, and on a coarser mesh of the interpolated bands, each time with other random shifts. That changes the given tables of Seebeck coefficients and conductivities by 4% or less, with a coefficient's size taken as at least 86 μV/K and at most 500.", "If the real crystal has a gap, even HSE06 may leave it too narrow or closed, since the structure was relaxed without one, which can move the bonds that set it.", "The undoped crystal's own electrons and holes change the coefficient by 10 μV/K or more up to 10¹⁸ per cm³ at 300 K, up to 10¹⁹ at 600 K and up to 10²⁰ at 900 K, and the second set's often at heavier doping and lower temperature too. Those values, of which some even have their sign reversed, hang on the gap, and on giving electrons and holes the same relaxation time.", "The highest power factor is sought among the dopings of 10¹⁷ to 10²¹ per cm³ that give the coefficient the carriers' own sign, and leave the Fermi level within 0.5 eV of the gap. At 300, 600 and 900 K it is still rising at one of those limits.", "The remaining notes are on the crystal's structure and ground state.", "Another structure of this formula, one from Alexandria in space group R-3m, lies 130 meV per atom below the crystal.", "The ground state's bands, in r²SCAN, touch or overlap only slightly, and that functional can close a real gap."]}, "run_times": {"this_property": ["r²SCAN+SOC single point with band energies, 6 runs (6 atoms, 540 k-points): from 12 s (bands at 4 k-points) to 24 s (bands at 167 k-points) on 16 vCPUs (AMD EPYC), summing to 99 s.", "Gaussian-process model of a hybrid's correction to the bands, 4 runs: 2 to 3 s each on 4 vCPUs (Intel Xeon), summing to 9 s.", "HSE06+SOC single point with band energies, 3 runs (6 atoms, 48 k-points, light settings): from 39 s (bands at 19 k-points) to 52 s (bands at 24 k-points) on 16 vCPUs (AMD EPYC), summing to 2.3 min.", "HSE06+SOC single point with band energies, 2 runs (6 atoms, 48 k-points, light settings): 5.8 min (bands at 150 k-points) and 6.4 min (bands at 149 k-points) on 16 vCPUs (Intel Xeon).", "BoltzTraP2, band interpolation and Boltzmann transport, 3 runs (6 atoms, 14 bands): from 57 s (268 irreducible k-points) to 2.0 min (240 irreducible k-points) on 4 vCPUs (AMD EPYC), summing to 4.2 min.", "BoltzTraP2, band interpolation and search for valleys (6 atoms, 14 bands, 240 irreducible k-points): 28 s on 4 vCPUs (AMD EPYC).", "Together these used 4.6 vCPU-hours."]}}